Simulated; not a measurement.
{"formula": "Na2AgTiF8", "space_group": "Cmmm", "property": "effective masses", "method": {"name": "r²SCAN without spin–orbit coupling or phonons, as the bare bands' conductivity masses, averaged over each edge's carriers at 300 K", "program": "The DFT code and BoltzTraP2 26.3.1"}, "notes": ["A carrier's mass is the harmonic mean over directions.", "The distance to the next band is the least at one k-point, among the states within 0.1 eV of the edge.", "The masses are averaged over magnetic domains.", "The moments are held in their order, which a real crystal may have lost at 300 K. Another order, even of nearly the same energy, can halve or double a heavy mass.", "Values are capped at 50 mₑ. A heavier mass is only rough, and the interpolation's noise can make it far too light.", "The remaining notes are on the crystal's structure and ground state.", "r²SCAN can choose the wrong magnetic order, or give one to a crystal that really has none."], "caution": "Some of these results are doubtful; see the notes after them.", "values": {"electron_mass_mₑ": 26, "electron_masses_by_direction_mₑ": {"along a": 18, "along c": 24, "along b": "over 50"}, "electron_density_of_states_mass_mₑ": 16, "effective_density_of_conduction_states_at_300_K_per_cm3": 1.7e+21, "distance_to_the_next_conduction_band_of_its_spin_eV": 2.23, "hole_mass_mₑ": 18, "hole_masses_by_direction_mₑ": {"along a": 8.9, "along c": 24, "along b": "over 50"}, "hole_density_of_states_mass_mₑ": 16, "effective_density_of_valence_states_at_300_K_per_cm3": 1.6e+21, "distance_to_the_next_valence_band_of_its_spin_eV": 0.44}, "structure": {"cell": {"a": 6.825, "b": 7.115, "c": 6.854}, "sites": [["Na", "4k", 0, 0, 0.2531], ["Ag", "2b", 0.5, 0, 0], ["Ti", "2c", 0.5, 0, 0.5], ["F", "4g", 0.2072, 0, 0], ["F", "4h", 0.2273, 0, 0.5], ["F", "8n", 0, 0.319, 0.2994]], "relaxed_in": "r²SCAN", "starting_structure": "a calculated one from the Alexandria database"}, "ground_state": {"method": "r²SCAN", "program": "dft", "energy_above_hull_meV_per_atom": 37, "magnetic_order": "antiferromagnetic"}, "notes_on_the_results": {"notes": ["Electrons: 17.9 mₑ along a, 23.9 along c and 58 along b, with a harmonic mean of 26.1. Their density-of-states mass, with all bands and valleys, is 16.4 mₑ. At the edge's own wavevector, the next band of its spin lies 2.33 eV higher. Among the states within 0.1 eV of the edge, that vertical distance falls to about 2.23 eV.", "Holes: 8.89 mₑ along a, 24.4 along c and 74 along b, with a harmonic mean of 18.0. Their density-of-states mass, with all bands and valleys, is 16.2 mₑ. At the edge's own wavevector, the next band of its spin lies 0.58 eV lower. Among the states within 0.1 eV of the edge, that vertical distance falls to about 0.44 eV.", "The gap of these bands, 1.28 eV, is well under HSE06's, 3.01, so their edges may be other states than the real ones, or have other shapes.", "The magnetic cell is twice as large as the crystal's primitive cell. That folds the bands, so the next band can be the same one, brought from another wavevector.", "The remaining notes are on the crystal's structure and ground state.", "Without a U, the gap in r²SCAN of a compound with moments on an open d shell can be several times too narrow."], "on_the_method": {"known_error": "We have no test on magnets or on bands as narrow as its electrons' and holes', whose masses depend strongly on the functional, and whose real carriers often hop as small polarons."}}, "run_times": {"this_property": ["r²SCAN single point with band energies, 5 runs (24 atoms, 128 k-points, spin-polarised): from 33 s (bands at 1 k-point) to 99 s (bands at 320 k-points) on 16 vCPUs, summing to 4.5 min.", "BoltzTraP2, band interpolation and Boltzmann transport (24 atoms, 4 bands, 279 irreducible k-points): 3 s on 4 vCPUs (AMD EPYC).", "Together these used 72 vCPU-minutes."]}}